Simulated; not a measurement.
{"formula": "AgAuV2S4", "space_group": "P-3m1", "property": "relaxed structure and formation energy", "method": {"name": "r²SCAN", "program": "dft", "known_error": "On compounds other than oxides and halides in our tests, it missed measured formation enthalpies by 0.06 eV per atom and volumes by 1.6% on average. Its competing phases and elements may have used one too. Put on one zero, their energies agreed within 0.13 meV per atom in nine of ten, but about one magnetic run in fifty ended in another state."}, "notes": ["A learned potential took the relaxation's first steps, and DFT finished it. No distortion of lower symmetry was looked for, except any that an order of spins or orbitals brings, so the crystal may be unstable against one.", "The values with spin–orbit coupling rest on a further run, with no atom moved and the spins started along c. All the others leave it out.", "The hull is built from a list of measured and predicted phases of these elements, in the same method. Most of those were relaxed by a learned potential and then loosely by DFT, which in a few left the potential's cell as it was.", "In our tests the cohesive energies of 22 transition metals missed by 0.4 eV per atom on average, and a compound carries its elements' errors in proportion.", "A label such as S1 counts that element's sites, in the structure's order.", "The formation energy is relative to fcc Ag, fcc Au, bcc V and orthorhombic S₈.", "Our list of phases has no other structure of this formula, so none was compared.", "Its gap is called direct or indirect in the zone of the magnetic cell, which is twice as large as the crystal's primitive cell and folds its bands.", "r²SCAN can choose the wrong magnetic order, or give one to a crystal that really has none."], "caution": "Some of these results are doubtful; see the notes after them.", "values": {"formation_energy_eV_per_atom": -0.824, "energy_above_hull_meV_per_atom": 4, "cohesive_energy_eV_per_atom": 4.26, "band_gap_eV": 0.09, "gap_is_direct": false, "least_direct_gap_eV": 0.3, "density_g_per_cm3": 6.41, "volume_Å3_per_atom": 17.32, "magnetic_order": "antiferromagnetic", "kind_of_order_is_decided_in_this_method": true, "net_moment_μB_per_formula_unit": 0.0, "formation_energy_with_spin_orbit_eV_per_atom": -0.821, "band_gap_with_spin_orbit_eV": 0.09, "dimensions_of_bonding": 3, "is_polar": false, "nearest_neighbours_Å": {"Au–S": 2.33, "V–S": 2.36, "Ag–S": 2.4}, "neighbours": {"Ag": "2 S at 2.40 Å (180° apart)", "Au": "2 S at 2.33 Å (180° apart)", "V": "6 S at 2.36 Å and 6 V at 3.25 Å [VS₆ trigonal prism]", "S1": "3 V at 2.36 Å and 1 Ag at 2.40 Å", "S2": "1 Au at 2.33 Å and 3 V at 2.36 Å"}, "shortest_distances_of_other_pairs_Å": {"Ag–Ag": 3.25, "Au–Au": 3.25}, "lowest_mixture_of_other_formulas": [{"formula": "V5S8", "space_group": "C2/m", "share_of_atoms": 0.65, "formation_energy_eV_per_atom": -1.2, "structure_is_from": "the Materials Project"}, {"formula": "AgAuS", "space_group": "Cmce", "share_of_atoms": 0.3, "formation_energy_eV_per_atom": -0.148, "structure_is_from": "our own calculations"}, {"formula": "AgAu", "space_group": "P4/mmm", "share_of_atoms": 0.05, "formation_energy_eV_per_atom": -0.079, "structure_is_by_analogy": true}], "energy_above_that_mixture_meV_per_atom": 4}, "structure": {"cell": {"a": 3.25, "c": 15.154}, "sites": [["Ag", "1a", 0, 0, 0], ["Au", "1b", 0, 0, 0.5], ["V", "2d", "1/3", "2/3", 0.2524], ["S", "2c", 0, 0, 0.1581], ["S", "2c", 0, 0, 0.3465]], "relaxed_in": "r²SCAN", "before_relaxation": {"source": "a calculated one from the Open Quantum Materials Database", "space_group": "P-3m1", "cell": {"a": 3.211, "c": 15.331}, "sites": [["Ag", "1a", 0, 0, 0], ["Au", "1b", 0, 0, 0.5], ["V", "2d", "1/3", "2/3", 0.2526], ["S", "2c", 0, 0, 0.159], ["S", "2c", 0, 0, 0.346]]}}, "notes_on_the_results": {"notes": ["Through its 6 S, V shares edges with 6 V. That count leaves out Ag and Au.", "The relaxed crystal is itself among the listed phases, one from OQMD.", "In its magnetic order, a distortion strains the crystal by up to 0.5% and shifts atoms by up to 0.04 Å, which is averaged out in the structure that is given.", "Spin–orbit coupling changes the gap by at most a third, and on average narrows the direct gaps by under a third of the least one, so the bands are taken not to be inverted by it.", "Calculated moments can open a gap as narrow as this crystal's in one that is really a metal, as r²SCAN's do in TaSe₂, though a real gap may also be wider."]}, "run_times": {"relaxation_and_ground_state": ["The learned potential PET-OMat, first guess at the structure, which DFT may not use (8 atoms): 10 s on 4 vCPUs (AMD EPYC).", "r²SCAN single point, 11 runs (8 atoms): from 7 s (288 k-points) to 21 s (432 k-points, spin-polarised, light settings) on 4 vCPUs (AMD EPYC), summing to 2.2 min.", "r²SCAN single point, 9 runs: from 10 s (16 atoms, 216 k-points, light settings) to 56 s (32 atoms, 144 k-points, spin-polarised, light settings) on 16 vCPUs (AMD EPYC), summing to 3.5 min.", "r²SCAN relaxation, 2 runs (8 atoms, 162 k-points): 11 s (5 steps) and 12 s (6 steps) on 4 vCPUs (AMD EPYC).", "r²SCAN relaxation (16 atoms, 144 k-points, spin-polarised, 6 steps): 33 s on 16 vCPUs (AMD EPYC).", "r²SCAN single point with band energies, 4 runs (16 atoms, spin-polarised): from 11 s (48 k-points, bands at 15 k-points) to 52 s (486 k-points, bands at 158 k-points) on 16 vCPUs (AMD EPYC), summing to 2.2 min.", "r²SCAN+SOC single point with band energies, 2 runs (16 atoms, 48 k-points): 2.5 min (bands at 15 k-points) and 14 min (with a search for the band edges over many further k-points) on 16 vCPUs (AMD EPYC).", "Together these used 6.3 vCPU-hours."]}}